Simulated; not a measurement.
{"step": "Hf(NH3)F* → HfF* + NH3*", "face": "HfN(100)", "about": "Part of a network of reactions for the thermal atomic layer deposition of HfN on itself. The slab was cut from the crystal at rev-vdW-DF2's lattice (a = 4.529 Å), and is 6.9 Å thick, with its lowest 50% of atoms held and Hf and N outermost. In rev-vdW-DF2 it had the lowest surface energy of 6 endings with the film's own formula, of 6 low-index faces that aren't polar, each in its smallest cell. In rev-vdW-DF2's tests of this slab with Cl, CO and an adatom, a finer k-mesh than the energies' moved an energy of adsorption by up to 0.02 eV (1.1%), a wider cell (where the site was the same) by 0.01 eV (0.6%), and more held layers by 0.07 eV (3.0%), where the percentages are of those energies' mean size. Its low work function can bring the program's warning of density in the vacuum, but 7.5 Å more vacuum moved the energies of NH₃, NH₂ and Br by at most 0.001 eV (0.1% of their binding). Vibrations are taken on a rigid slab, so by the reduced mass the stretch of a bond to one of its N, other than H's, can be a quarter or more too low.", "method": "Plane-wave PAW DFT in our DFT code. rev-vdW-DF2 made the structures and vibrations, from starts that learned potentials proposed, and r²SCAN+rVV10, optB88-vdW and RPBE are single points on those structures. optB88-vdW is close kin to rev-vdW-DF2, so their agreement shows little, and RPBE has no dispersion, so it binds large fragments too weakly. A star marks what is adsorbed. Each fragment is alone in its cell on a clean face, where a film that grows is crowded and rough. Energies are electronic, with no zero-point energy unless they say so. The slab is Hf40N40, with its lowest 40 atoms held, in a cell of 1.03 nm² by 25 Å, with a dipole correction. Its k-mesh is 2×2 shifted for structures and 3×3 for energies, which are extrapolated from a Gaussian smearing of 0.2 eV. Each energy had a search for lower electronic states. rev-vdW-DF2's also tested for a magnet, and the other methods have spin only where it found one. Wavenumbers are with the slab held still, so by the reduced mass the stretch of a bond to one of its atoms is too low, by up to about half where that atom is much the lighter. Reactants and products are each at their lowest found, and apart, from runs that aren't among those timed here. Atoms count as bonded within 1.22 times the sum of their covalent radii plus 0.1 Å, and hollows of different stacking aren't told apart.", "search": "The learned potential PET-MAD began 18 scans and 40 guesses with the bonds half made, and refined the lowest, which it also tried at 24 other places. Another learned potential climbed from 32 copies of the lowest tops. DFT tried 3 of the lowest paths, and a lower one may exist. Moves between sites and conformers are taken to be faster than the step. One calculator jumped between all these structures, which is the likely cause of any warning on its trajectory's energy.", "known_errors": ["Against 15 barriers of small molecules on Ru, Rh, Ir and NiAl, derived from measurements (three are those of functionals that match molecular beams, one of them RPBE), the mean absolute error was 0.41 eV (46% of the mean size) in rev-vdW-DF2, 0.50 (55%) in r²SCAN+rVV10, 0.35 (39%) in optB88-vdW and 0.16 (18%) in RPBE. On average rev-vdW-DF2 put the 7 from the gas 0.56 eV (77%) too low, the 5 splittings on the surface 0.29 eV (31%) too low and the 3 recombinations 0.28 eV (22%) too high. In rev-vdW-DF2, 29 differences between them of over 0.2 eV (0.87 on average) were 58% off, and 86% had the right sign. So rev-vdW-DF2 missed our pass mark (0.2 eV and 25%, with differences under 50% off and 85% right in sign). RPBE met it. Trends between faces are barely tested. No measured case had a halogen, a precursor or a large ligand, or was on Mo or a silicide.", "In all 26 whole reactions that were checked against tabulated enthalpies (of metal halides, carbonyls and RuO₄), all four methods put the way from the gaseous precursor to the film too far uphill, by a mean 1.6 to 1.9 eV a molecule (47% to 57% of the mean size). Their spread doesn't show this error, and how it's shared among the steps is unknown.", "A random 162 steps were searched again on PET-MAD alone, about three times as hard and from another seed. In rev-vdW-DF2 its top was over 0.1 eV lower (about 14% of a typical barrier) in 24, and that much higher in 11. Only 10 of the lower ones were converged saddles that lead to the products, and those were at most 0.5 eV lower.", "As a test of the program alone, VASP made r²SCAN+rVV10 single points on the same structures for 1099 steps of smaller fragments without spin. Its barriers differed from our DFT code's by a mean 0.004 eV (0.6% of their mean size), and by at most 0.03."], "outcome": "The top is a saddle that was converged on DFT's forces, with a negative curvature along its mode. DFT relaxations from its two sides gave the structures before and after it. Those could stop at 0.05 eV/Å, so either may be a shelf and no true minimum.", "top_above_the_reactants_eV": {"r²SCAN+rVV10": 0.83, "optB88-vdW": 0.83, "RPBE": 0.94}, "reaction_energy_eV": {"rev-vdW-DF2": 0.11, "r²SCAN+rVV10": 0.02, "optB88-vdW": 0.07, "RPBE": -0.07, "range": "0.18 eV, of values near zero (0.09 eV without RPBE)", "signs": "differ, but only by RPBE's"}, "rates": {"about": "By transition-state theory, at kT/h over the highest in free energy of the top and the two sides, with no tunnelling, diffusion or count of equivalent paths. Where two fragments meet, a constant is per site, and is to be multiplied by both coverages. The adsorbate's atoms vibrate harmonically on a rigid slab, with imaginary modes and those under 50 cm⁻¹ raised to that, which understates the entropy of what is loosely bound.", "°C": [200, 300, 400], "forward": {"rev-vdW-DF2_zero_point_change_to_the_top_eV": -0.03, "rev-vdW-DF2_prefactor_over_the_top_at_300_°C_per_s": "6.4e+12", "log10_rate_constant_per_s": {"rev-vdW-DF2": [3.9, 5.5, 6.6], "r²SCAN+rVV10": [4.3, 5.8, 6.9], "optB88-vdW": [4.2, 5.8, 6.9], "RPBE": [3.1, 4.8, 6.1], "range": [1.2, 1.0, 0.8], "range_without_RPBE": [0.4, 0.3, 0.3]}}, "backward": {"rev-vdW-DF2_zero_point_change_to_the_top_eV": -0.05, "rev-vdW-DF2_prefactor_over_the_top_at_300_°C_per_s": "1.1e+12", "log10_rate_constant_per_s": {"rev-vdW-DF2": [4.5, 5.8, 6.8], "r²SCAN+rVV10": [3.9, 5.3, 6.4], "optB88-vdW": [4.4, 5.8, 6.7], "RPBE": [1.8, 3.6, 4.9], "range": [2.7, 2.2, 1.9], "range_without_RPBE": [0.6, 0.5, 0.4]}}}, "in_rev-vdW-DF2": {"apart": {"Hf(NH3)F*": "Hf to 4 Hf and 1 N; F to 1 Hf", "HfF*": "Hf to 4 Hf and 1 N", "NH3*": "N to 1 Hf"}, "along_the_path": {"before": {"eV_against_the_top_on_the_structures_mesh": -0.83, "parting_Hf1–N3_Å": 2.32, "bonded": "Hf to 4 Hf and 1 N; F to 1 Hf"}, "top": {"eV_against_the_top_on_the_structures_mesh": 0.0, "parting_Hf1–N3_Å": 3.75, "bonded": "Hf to 4 Hf and 1 N; F to 1 Hf"}, "after": {"eV_against_the_top_on_the_structures_mesh": -0.93, "parting_Hf1–N3_Å": 4.97, "bonded": "Hf to 4 Hf and 1 N; F to 1 Hf; N to 1 Hf"}}, "at_the_top": {"bonds_to_the_slab_Å": {"Hf1–N(s)": [2.08], "Hf1–Hf(s)": [3.02, 3.08, 3.11, 3.2], "F2–Hf(s)": [2.26]}, "own_bonds_Å": {"Hf1–F2": 2.04, "N3–H4": 1.03, "N3–H5": 1.03, "N3–H6": 1.03}, "bader_charge_e": -0.21, "bader_charges_e": {"Hf1": 0.67, "F2": -0.78, "N3": -1.1, "H4": 0.33, "H5": 0.34, "H6": 0.32}, "work_function_eV": {"clean": 2.87, "with_it": 2.87}, "d_band_centre_of_the_bonded_atoms_when_clean_eV": 1.44, "moment_of_the_cell_μB": 0.52, "largest_move_of_a_slab_atom_Å": 0.17, "wavenumbers_cm-1": "228i 48 67 72 111 136 145 160 235 288 407 438 1097 1538 1560 3205 3322 3382", "structure_Å": "Hf1 0.00 0.00 2.03; F2 -1.82 0.90 2.19; N3 3.68 -0.60 2.41; H4 3.10 -1.31 2.88; H5 3.37 0.31 2.78; H6 4.65 -0.77 2.73; Hf(s) -1.94 0.99 -0.07; Hf(s) -0.87 -2.12 -0.04; Hf(s) 2.25 -1.05 0.01; Hf(s) 1.19 2.00 -0.03; N(s) 0.14 -0.05 -0.05"}}, "run_times": ["a search for a fragment's poses with the learned potential PET-MAD (86 atoms): 391 s on 16 vCPUs (Intel Xeon).", "a search for a step's saddles with the learned potential PET-MAD (86 atoms): 678 s on 16 vCPUs (Intel Xeon).", "rev-vdW-DF2 search for a saddle and its ends in our DFT code, with the learned potential PET-MAD choosing the steps (86 atoms): 4,052 s on 16 vCPUs (AMD EPYC).", "rev-vdW-DF2 relaxation of a slab in our DFT code (80 atoms): 41 s on 16 vCPUs (AMD EPYC).", "rev-vdW-DF2 single point on a slab in our DFT code, with a search for lower electronic states, 3 runs (80 to 86 atoms): 50 to 1,050 s each on 16 vCPUs (AMD EPYC, Intel Xeon).", "r²SCAN+rVV10 single point on a slab in our DFT code, with a search for lower electronic states, 2 runs (80 to 86 atoms): 185 to 2,076 s each on 16 vCPUs (AMD EPYC, Intel Xeon).", "optB88-vdW single point on a slab in our DFT code, with a search for lower electronic states, 2 runs (80 to 86 atoms): 68 to 620 s each on 16 vCPUs (AMD EPYC, Intel Xeon).", "RPBE single point on a slab in our DFT code, with a search for lower electronic states, 2 runs (80 to 86 atoms): 60 to 341 s each on 16 vCPUs (AMD EPYC).", "searches for saddles and their ends with a learned potential, and not DFT (86 atoms): 22 s on one shared H100.", "rev-vdW-DF2 force constants of an adsorbate by finite differences in our DFT code (86 atoms): 967 s on 16 vCPUs (AMD EPYC)."]}